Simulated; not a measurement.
{"formula": "Ti4V2O9", "space_group": "Cc", "property": "a calculation that gave no result", "of": {"calculation": "a slab", "settings": {"faces": 3, "most_electrons": 3000, "hybrid_electrons": 1200, "states": true, "thickness": 12, "hybrid": true}, "face": "(1 0 0)", "cut": "2 of 2"}, "method": {"name": "a slab, for the crystal as relaxed in r²SCAN+U (U = 1.4 eV on Ti and 1 eV on V)", "program": "dft"}, "notes": ["The remaining notes are on the crystal's structure and ground state.", "In our tests on oxides, the gap in r²SCAN with a U missed measured ones by 0.5 eV on average, and was about as often too wide as too narrow.", "r²SCAN+U can choose the wrong magnetic order, or give one to a crystal that really has none.", "With a U, an order of the d orbitals can distort a crystal far more than it really does."], "caution": "Some of these results are doubtful; see the notes after them.", "structure": {"cell": {"a": 8.812, "b": 5.121, "c": 14.045, "beta": 90.64}, "sites": [["Ti", "4a", 0, 0.0002, 0], ["Ti", "4a", 0.0005, 0.0136, 0.295], ["Ti", "4a", 0.3325, 0.0097, 0.134], ["Ti", "4a", 0.3393, 0.0008, 0.8361], ["V", "4a", 0.1687, 0.4951, 0.4676], ["V", "4a", 0.171, 0.4874, 0.661], ["O", "4a", 0.0123, 0.3241, 0.5641], ["O", "4a", 0.1495, 0.1365, 0.398], ["O", "4a", 0.1665, 0.1844, 0.0653], ["O", "4a", 0.1782, 0.1336, 0.737], ["O", "4a", 0.334, 0.3411, 0.5632], ["O", "4a", 0.3437, 0.3186, 0.2356], ["O", "4a", 0.3567, 0.3516, 0.8992], ["O", "4a", 0.4841, 0.1583, 0.7313], ["O", "4a", 0.4973, 0.1987, 0.3964]], "relaxed_in": "r²SCAN+U (U = 1.4 eV on Ti and 1 eV on V)", "starting_structure": "a calculated one from the Alexandria database"}, "ground_state": {"method": "r²SCAN+U", "program": "dft", "energy_above_hull_meV_per_atom": 9, "magnetic_order": "antiferromagnetic"}, "notes_on_the_results": {"notes": ["Those differ slightly, which adds to the error of any difference between the runs, and can by itself fail a check.", "The slab of (1 0 0) gave no values. A run needed more time or memory than it was given.", "The remaining notes are on the crystal's structure and ground state.", "The crystal's relaxation began in space group P-3c1 with 30 atoms in the primitive cell, and didn't keep that symmetry."]}, "run_times": {"this_calculation": ["The learned potential PET-OMat, first guess at the structure, which DFT may not use (60 atoms): 11 s on 4 vCPUs (Intel Xeon).", "The learned potential PET-OMat, screening and relaxations of candidate slabs, 7 runs: from 14 s (at most 96 atoms) to 20 min (at most 200 atoms, 12 faces) on 16 vCPUs (AMD EPYC), summing to 31 min.", "r²SCAN+U single point, 8 runs (spin-polarised): from 94 s (60 atoms, 48 k-points) to 26 min (120 atoms, 24 k-points, cell with vacuum) on 16 vCPUs, summing to 55 min.", "r²SCAN+U single point, 6 runs (spin-polarised): from 12 min (60 atoms, 360 k-points) to 5.9 h (300 atoms, 24 k-points, cell with vacuum) on 32 vCPUs, summing to 8.3 h.", "r²SCAN+U relaxation in a fixed cell, 4 runs (60 atoms, spin-polarised): from 6.7 min (48 k-points, 7 steps) to 17 min (72 k-points, 7 steps) on 16 vCPUs (AMD EPYC), summing to 45 min.", "r²SCAN+U relaxation in a fixed cell, 3 runs (spin-polarised): from 18 min (60 atoms, 385 k-points, 8 steps) to 44 min (120 atoms, 40 k-points, cell with vacuum, 8 steps) on 32 vCPUs, summing to 1.7 h.", "r²SCAN+U single point with band energies (120 atoms, 77 k-points, bands at 29 k-points, spin-polarised, cell with vacuum): 19 min on 32 vCPUs (AMD EPYC).", "r²SCAN+U single point with band energies, 2 runs (60 atoms, bands at 1 k-point, spin-polarised): 42 s (18 k-points) and 66 s (30 k-points) on 16 vCPUs (AMD EPYC).", "HSE06 single point with band energies (60 atoms, 12 k-points, bands at 6 k-points, spin-polarised): 4.1 min on 32 vCPUs (AMD EPYC).", "HSE06 single point, unfinished (60 atoms, 12 k-points, spin-polarised, cell with vacuum): 20 h on 16 vCPUs (AMD EPYC).", "r²SCAN+U single point, unfinished, 2 runs (spin-polarised, cell with vacuum): 65 min (300 atoms, 6 k-points) and 99 min (180 atoms, 44 k-points) on 32 vCPUs.", "r²SCAN+U single point, with its SCF unconverged (180 atoms, 12 k-points, spin-polarised, cell with vacuum): 77 min on 32 vCPUs (Intel Xeon).", "r²SCAN+U single point, out of memory, 2 runs (180 atoms, spin-polarised, cell with vacuum): 40 s (44 k-points) and 77 s (12 k-points) on 32 vCPUs (AMD EPYC).", "r²SCAN+U single point (180 atoms, 12 k-points, spin-polarised, cell with vacuum): 47 min on 32 vCPUs (AMD EPYC).", "Together these used 841 vCPU-hours."]}}